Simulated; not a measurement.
{"material": "amorphous Zn₃₈Sn₃₂In₃₀ oxide", "family": "amorphous oxide semiconductors", "design": {"base": "Sn", "second": "In", "second_percent": 30, "third": "Zn", "third_percent": 38, "fourth": null, "fourth_percent": 0}, "nominal_atomic_percent": {"In": 12.15, "O": 59.51, "Sn": 12.96, "Zn": 15.38}, "method": "One cell of this glass, which learned potentials quenched from the melt and DFT then relaxed. One cell's values scatter about the glass's. Springs kept the hot anions from pairing. So fast a quench leaves more disorder than a real glass has, and the composition may really crystallise or unmix. VASP then calculated the cells in r²SCAN+rVV10 at one k-point, without spin. A cell counts as relaxed if no force is over 0.15 eV/Å. A learned potential proposes how the ions follow a strain or a field, and directions in which it slides are pinned. That can leave one cell's modulus a fifth too high. The moduli are Voigt's averages, an upper bound. Neighbours are counted within 1.32 times the cation's usual distance to its three nearest anions, and their means are over the cations. The mean bond length averages each kind of bond's median. The formation energy is from the elements' crystals and molecules, whose runs had their own cutoff and k-meshes, with no correction. The electrons' responses are plain r²SCAN's. The spectrum is of independent electrons on a finer mesh, with the empty bands raised by HSE06's shift. Tauc's line is fitted where α is 30,000 to 200,000 per cm, and no gap is given where it ends well below the cells' lowest transitions. The index is at 633 nm, from ε∞ in a finite field, with that spectrum's dispersion.", "check_against_measurements": {"summary": "Against measurements on dense films and bulk glasses of oxides and oxynitrides, this method's mean error, and its root-mean-square error in a change, were: density 1% low and 5% (45 cases); Young's modulus 18% low and 21% (29 cases); index 1% high and 3% (34 cases); dielectric constant κ 3% low and 37% (76 cases); Tauc gap 13% low and 23% (31 cases, and 1 with no value). Over amorphous materials of all sorts, they were 1% high and 2% for 50 bond lengths, and 1% high and 13% for 53 coordination numbers. No formation energy or thermal conductivity was compared.", "properties": {"density": {"bar": "met", "least_change_taken_as_resolved": "12%"}, "Young's modulus": {"bar": "missed, with an error in a change of 21% (23% among films), against a bar of 11% and 64% for predicting no change", "least_change_taken_as_resolved": "26%"}, "refractive index": {"bar": "missed, with an error in a change of 4.1% among films, against a bar of 3.5% and 19% for predicting no change", "least_change_taken_as_resolved": "7%"}, "dielectric constant κ": {"bar": "missed, with an error in a change of 37% (45% among films), against a bar of 15% and 90% for predicting no change", "least_change_taken_as_resolved": "57%"}, "mean bond length": {"bar": "missed, with an error in a change of 2.7% among films, against a bar of 2% and 22% for predicting no change", "least_change_taken_as_resolved": "4%"}, "mean coordination number": {"bar": "missed, with an error in a change of 13% (15% among films), against a bar of 10% and 69% for predicting no change", "least_change_taken_as_resolved": "17%"}}}, "atoms_in_the_cell": {"In": 12, "O": 59, "Sn": 13, "Zn": 15}, "density_g_per_cm3": 6.578, "youngs_modulus_gpa": 124.647, "mean_coordination": 5.25, "mean_bond_length_angstrom": 2.086, "formation_energy_ev_per_atom": -1.728, "bulk_modulus_gpa": 123.317, "shear_modulus_gpa": 46.806, "failures": [], "structure_from_the_learned_potential": {"cubic_cell_side_angstrom": 10.721, "positions_angstrom": {"In": [[4.446, 5.624, 4.104], [7.042, 6.402, 2.307], [5.281, 9.651, 9.236], [5.057, 9.483, 2.475], [0.326, 5.232, 4.08], [1.768, 0.803, 8.068], [7.891, 3.893, 9.985], [6.309, 8.154, 5.368], [9.922, 2.704, 2.392], [8.863, 8.976, 8.265], [10.025, 6.282, 0.714], [4.713, 2.177, 9.417]], "O": [[8.318, 5.245, 0.796], [8.544, 7.783, 1.918], [3.538, 4.368, 5.604], [6.874, 10.493, 1.742], [8.685, 9.844, 4.355], [3.368, 9.249, 3.91], [10.121, 7.679, 9.713], [9.795, 5.465, 7.77], [6.27, 0.795, 9.196], [5.142, 0.935, 6.74], [5.671, 6.339, 0.667], [0.909, 1.326, 1.275], [2.0, 7.707, 9.905], [3.359, 0.214, 9.626], [9.186, 4.308, 3.598], [6.3, 4.801, 3.285], [8.21, 10.705, 7.308], [8.63, 2.772, 8.312], [1.905, 9.533, 1.472], [10.54, 1.185, 4.02], [8.948, 2.308, 0.49], [7.356, 8.803, 9.779], [3.889, 4.159, 2.521], [5.472, 7.512, 3.372], [0.601, 9.083, 3.966], [4.939, 9.054, 6.777], [2.365, 10.19, 6.597], [2.315, 6.327, 4.289], [4.554, 9.008, 0.509], [2.934, 6.733, 1.768], [3.181, 2.603, 0.137], [2.029, 7.21, 7.014], [7.804, 2.078, 2.902], [0.633, 2.558, 9.198], [10.283, 9.383, 6.724], [1.08, 3.568, 3.062], [5.589, 2.683, 4.671], [3.108, 2.527, 7.995], [4.199, 0.81, 2.146], [7.621, 4.586, 6.018], [5.813, 10.124, 4.419], [0.208, 1.603, 6.73], [0.646, 4.006, 5.797], [7.922, 7.036, 4.451], [3.131, 1.578, 4.899], [9.966, 9.865, 1.05], [5.199, 6.394, 6.061], [0.351, 10.522, 9.316], [1.448, 4.839, 8.191], [4.803, 7.583, 8.997], [0.21, 6.895, 2.533], [5.751, 3.218, 7.703], [7.719, 7.708, 7.048], [7.084, 5.403, 8.828], [8.073, 1.84, 5.582], [10.35, 6.86, 5.246], [0.846, 4.831, 0.449], [3.631, 5.128, 10.212], [6.103, 3.039, 0.14]], "Sn": [[0.689, 9.048, 10.597], [8.723, 6.205, 6.255], [7.096, 1.611, 7.414], [10.454, 3.513, 7.566], [4.043, 10.4, 5.514], [9.516, 8.092, 3.722], [2.767, 0.69, 0.818], [2.069, 7.954, 3.079], [3.818, 7.141, 0.013], [9.591, 0.351, 5.765], [4.284, 2.703, 6.267], [2.061, 3.92, 9.806], [7.432, 3.494, 4.324]], "Zn": [[6.664, 6.953, 9.734], [3.931, 7.45, 7.239], [1.273, 2.339, 4.784], [8.096, 9.364, 0.797], [10.344, 1.296, 10.399], [7.083, 1.602, 1.085], [2.125, 5.369, 6.351], [4.991, 4.457, 0.921], [0.821, 6.681, 8.53], [6.107, 5.145, 7.236], [1.195, 8.679, 6.09], [2.184, 4.776, 1.908], [4.227, 2.397, 3.269], [0.3, 10.614, 2.606], [7.325, 0.373, 3.676]]}}, "structure_relaxed_by_dft": {"cubic_cell_side_angstrom": 10.695, "positions_angstrom": {"In": [[4.434, 5.611, 4.092], [7.028, 6.385, 2.301], [5.275, 9.625, 9.191], [5.046, 9.461, 2.461], [0.324, 5.221, 4.069], [1.759, 0.792, 8.042], [7.871, 3.884, 9.959], [6.306, 8.146, 5.351], [9.897, 2.702, 2.37], [8.855, 8.962, 8.248], [9.992, 6.266, 0.707], [4.699, 2.178, 9.395]], "O": [[8.291, 5.221, 0.802], [8.528, 7.763, 1.909], [3.534, 4.364, 5.595], [6.849, 10.467, 1.737], [8.641, 9.803, 4.36], [3.362, 9.228, 3.903], [10.086, 7.651, 9.693], [9.773, 5.45, 7.772], [6.261, 0.799, 9.188], [5.132, 0.932, 6.739], [5.665, 6.327, 0.663], [0.892, 1.329, 1.268], [1.999, 7.683, 9.888], [3.339, 0.213, 9.597], [9.159, 4.32, 3.57], [6.28, 4.789, 3.281], [8.188, 10.678, 7.295], [8.608, 2.763, 8.288], [1.905, 9.51, 1.475], [10.494, 1.186, 4.005], [8.917, 2.304, 0.478], [7.342, 8.792, 9.744], [3.875, 4.149, 2.522], [5.462, 7.502, 3.36], [0.598, 9.063, 3.961], [4.946, 9.042, 6.781], [2.361, 10.148, 6.584], [2.306, 6.314, 4.284], [4.543, 8.995, 0.492], [2.933, 6.715, 1.763], [3.168, 2.595, 0.149], [2.034, 7.192, 7.005], [7.795, 2.079, 2.886], [0.623, 2.551, 9.176], [10.26, 9.354, 6.701], [1.075, 3.555, 3.046], [5.575, 2.672, 4.662], [3.092, 2.525, 7.976], [4.185, 0.803, 2.139], [7.612, 4.564, 6.01], [5.794, 10.112, 4.41], [0.208, 1.592, 6.708], [0.633, 3.997, 5.778], [7.905, 7.005, 4.436], [3.12, 1.568, 4.894], [9.94, 9.829, 1.056], [5.197, 6.387, 6.033], [0.334, 10.479, 9.284], [1.451, 4.827, 8.167], [4.801, 7.549, 8.967], [0.216, 6.88, 2.521], [5.735, 3.217, 7.688], [7.701, 7.696, 7.036], [7.086, 5.391, 8.798], [8.056, 1.844, 5.571], [10.331, 6.853, 5.246], [0.828, 4.813, 0.44], [3.623, 5.107, 10.188], [6.082, 3.031, 0.138]], "Sn": [[0.686, 9.018, 10.575], [8.703, 6.188, 6.252], [7.078, 1.61, 7.397], [10.423, 3.498, 7.544], [4.034, 10.373, 5.507], [9.49, 8.072, 3.713], [2.751, 0.689, 0.814], [2.068, 7.939, 3.067], [3.82, 7.119, 0.008], [9.566, 0.348, 5.747], [4.271, 2.697, 6.253], [2.053, 3.904, 9.779], [7.417, 3.486, 4.309]], "Zn": [[6.672, 6.938, 9.71], [3.931, 7.424, 7.218], [1.268, 2.324, 4.77], [8.066, 9.342, 0.79], [10.295, 1.285, 10.355], [7.054, 1.592, 1.074], [2.115, 5.355, 6.338], [4.989, 4.443, 0.937], [0.823, 6.665, 8.513], [6.08, 5.144, 7.224], [1.191, 8.636, 6.052], [2.177, 4.763, 1.896], [4.213, 2.388, 3.254], [0.295, 10.592, 2.601], [7.306, 0.384, 3.668]]}}, "run_times": ["melt and quench on the learned potential PET-MAD-S 1.6 (with VASP's single points, to correct its pressure), 6 runs (99 to 101 atoms): 2,324 to 6,703 s each on 16 vCPUs (AMD EPYC, Intel Xeon).", "r²SCAN+rVV10 relaxation in VASP, 6 runs (99 to 101 atoms): 643 to 3,140 s each on 16 vCPUs (AMD EPYC, Intel Xeon).", "r²SCAN response to a field in VASP, 4 runs (99 to 101 atoms): 2,494 to 3,833 s each on 16 vCPUs (AMD EPYC).", "r²SCAN+rVV10 force constants in VASP, 4 runs (99 to 101 atoms): 1,637 to 6,080 s each on 16 vCPUs (AMD EPYC, Intel Xeon).", "r²SCAN+rVV10 elastic constants in VASP, 6 runs (99 to 101 atoms): 3,111 to 7,269 s each on 16 vCPUs (AMD EPYC, Intel Xeon).", "HSE06 levels in VASP, 4 runs (99 to 101 atoms): 302 to 490 s each on 16 vCPUs (AMD EPYC).", "r²SCAN optical spectrum in VASP, 4 runs (99 to 101 atoms): 1,881 to 4,270 s each on 16 vCPUs (AMD EPYC)."]}